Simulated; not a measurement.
{"material": "A free film of antipolar orthorhombic (Pbca) HfO2 with (010) faces, 6 layers of cations thick, with its lattice free, bare", "series": ["A free film of antipolar orthorhombic (Pbca) HfO2 with (010) faces, 6 layers of cations thick, bare. What changes is the strain.", "A free film of HfO2 with faces that come from the fluorite cube's {100}, 6 layers of cations thick, with its lattice free, bare. What changes is the phase and its face.", "A free film of a compound in the phase antipolar orthorhombic (Pbca) with (010) faces, 6 layers of cations thick, with its lattice free, bare. What changes is the compound."], "method": "Plane-wave PAW DFT in VASP 6.6.1, with static nuclei and a 600 eV cutoff, on a neutral periodic film of Hf24O48 with 14 Å of vacuum and a dipole correction. It was cut from the crystal's r²SCAN+rVV10 structure (indexed on a cell of 9.976, 5.215 and 5.042 Å at 90.0°, 90.0° and 90.0°), with a face of 5.042 × 9.976 Å at 90.0°. Energies are on a 2×1 k-mesh that is shifted off Γ. Levels are on a 2×2 one with Γ, which can miss a band's edge, and so are HSE06's energies, as differences from r²SCAN+rVV10's. One-shot HSE06 is HSE06's energy and levels on r²SCAN+rVV10's orbitals, without self-consistency. There is no vibrational energy, substrate or electrode. It began as the film that was found at that lattice with the help of the learned potential PET-MAD, whose search is in its own record, and r²SCAN+rVV10 then relaxed its atoms and its face's cell, with steps from PET-MAD. Areas are those before that, and its bonds are compared with the crystal's with that strain undone. Every atom was free, with no symmetry. The other functionals' values are single points on that structure and on its crystal's. By our own marks, a film keeps its phase if at most a twentieth of its middle layers' bonds break, as few are new, and as vectors they lie within 0.35 Å of the crystal's on average. A bond that moves by over 1.2 Å counts as broken.", "known_errors": ["r²SCAN+rVV10's bare surface energies, as means over Wulff shapes, against 17 measured on oxides, nearly all by calorimetry on powders: 28% off on average (our mark is 25%), and 7 are too large in size; the changes between them are 79% off (mark 50%), and 37 of 49 go the right way. This missed our marks. The measurements disagree too: monoclinic ZrO2 has 3.45 J/m² by its heat of solution (Radha et al., 2009), and 1.93 by that of adsorbing water (Drazin and Castro, 2015).", "r²SCAN+rVV10's shifts of the outer atoms, against 18 from diffraction on TiO2, Al2O3, MgO and ZnO: 64% off on average (our mark is 40%), and 12 are too large in size; 16 of 18 have the right sign. This missed our marks.", "The crystals' ionisation energies in HSE06, one-shot or self-consistent, against 9 from photoemission on oxides and GaN: 7% off on average (our mark is 10%), and 3 are too large in size; the changes between them are 71% off (mark 50%), and 24 of 27 go the right way. This missed our marks.", "A search with twice the effort, from another seed, found a lower form, by over 0.02 J/m², in 0 of 40 bare films that keep their phase. The largest gain was 0.00 J/m², or 0% of their mean surface energy.", "The records give the forms so found, but a film with no such start may have missed as much.", "In PBEsol, Quantum ESPRESSO's energies for each area differ from VASP's by 1.1% on average, in 82 of our bare films.", "On average over the 348 of our bare HfO2 films that had both, one-shot HSE06 differs from self-consistent HSE06 by 0.3% in the energy for each area, +0.05 eV (+0.6%) in the ionisation energy and +0.13 eV (+2.5%) in the gap.", "Another code, our DFT code, with its own PAW files, puts the polar, antipolar and tetragonal crystals' r²SCAN+rVV10 energies over the monoclinic's within 2.1 meV per cation of VASP's, and within 3.5%."], "doubts": ["Some of these results are doubtful; see the notes after them."], "thickness_at_the_crystal's_density_nm": 1.56, "r²SCAN+rVV10_phase": "Of the 84 bonds that its middle has as cut, it has broken 0, and it has made 0 new. As vectors they lie 0.07 Å from the crystal's. The coordination there is 6.9. So it keeps its phase.", "energies": {"about": "The film's energy over that of its crystal, for the area of its two faces, so it's their mean.", "surface_energy_J_per_m2": {"r²SCAN+rVV10": 2.189, "r²SCAN": 1.896, "PBEsol": 1.774, "LDA": 2.046, "one-shot HSE06": 1.71, "spread_as_percent_of_the_main_value": 22}, "the_compound's_usual_phase": "monoclinic (P2₁/c)", "the_film's_energy_over_that_phase's_crystal_meV_per_cation": {"r²SCAN+rVV10": 596.8, "r²SCAN": 540.0, "PBEsol": 506.3, "LDA": 564.2, "one-shot HSE06": 504.3}, "its_own_crystal's_part_of_that_meV_per_cation": {"r²SCAN+rVV10": 24.0, "r²SCAN": 44.1, "PBEsol": 42.3, "LDA": 28.9, "one-shot HSE06": 56.9}}, "r²SCAN+rVV10_stress": {"principal_strains_percent": [1.49, 0.39], "energy_gained_by_freeing_the_lattice_meV_per_cation": 10.1}, "levels_eV": {"the_top's_vacuum_over_the_bottom's": {"r²SCAN+rVV10": 0.0, "r²SCAN": 0.0, "PBEsol": 0.0, "LDA": 0.0}, "about_the_edges": "Against the vacuum beside each face. The film's own edges are its last filled and first empty levels, wherever in the film they lie. The crystal's edges are those of the bulk, placed by the mean potential at the middle layers' cations, so they leave out surface states and confinement.", "the_film's_own_edges": {"r²SCAN+rVV10": {"top": {"ionisation_energy": 8.28, "electron_affinity": 4.3}, "bottom": {"ionisation_energy": 8.28, "electron_affinity": 4.3}, "gap": 3.98}, "one-shot HSE06": {"top": {"ionisation_energy": 9.06, "electron_affinity": 3.81}, "bottom": {"ionisation_energy": 9.06, "electron_affinity": 3.81}, "gap": 5.25}}, "the_crystal's_edges": {"r²SCAN+rVV10": {"top": {"ionisation_energy": 9.31, "electron_affinity": 4.39}, "bottom": {"ionisation_energy": 9.31, "electron_affinity": 4.39}, "gap": 4.92}, "one-shot HSE06": {"top": {"ionisation_energy": 10.07, "electron_affinity": 3.89}, "bottom": {"ionisation_energy": 10.07, "electron_affinity": 3.89}, "gap": 6.18}}}, "r²SCAN+rVV10_structure": {"about": "Coordinations are Hoppe's effective ones, with their weighted bond lengths. An anion's charge is Bader's, with its hydrogens'. A face's anions are those down to 1.2 Å under its outer layer of cations.", "space_group_within_0.05_A": "Pca2_1", "its_cut_leaves_two_like_faces": true, "the_crystal": {"coordination": 6.9, "bond_A": 2.132, "bader_charge_e": 2.66, "anions": ["8 O on 3 cations at 2.10 Å, -1.32 e", "8 O on 4 cations at 2.17 Å, -1.34 e"]}, "layers_of_cations_from_the_top": {"coordination": [5.1, 6.7, 6.9, 6.9, 6.7, 5.1], "bond_A": [2.051, 2.131, 2.139, 2.139, 2.131, 2.051], "bader_charge_e": [2.58, 2.66, 2.67, 2.67, 2.66, 2.57]}, "spacings_between_them_A": [2.486, 2.604, 2.598, 2.604, 2.485], "their_changes_from_the_crystal's_percent": [-4.7, -0.1, -0.4, -0.1, -4.7], "each_face's_anions_and_any_foreign_ones_inside": {"top": ["4 O on 2 cations at 1.96 Å, -1.21 e", "2 O on 3 cations at 2.09 Å, -1.32 e", "2 O on 4 cations at 2.26 Å, -1.38 e"], "bottom": ["4 O on 2 cations at 1.96 Å, -1.21 e", "2 O on 3 cations at 2.09 Å, -1.32 e", "2 O on 4 cations at 2.26 Å, -1.38 e"]}, "cell_A": [[5.061, 0.0, 0.0], [0.0, 10.125, 0.0], [0.0, 0.0, 29.0]], "fractional_positions": {"O": "0.5147 0.9867 0.7591; 0.9845 0.4867 0.7591; 0.9735 0.2150 0.7566; 0.5260 0.7151 0.7566; 0.4310 0.2153 0.6989; 0.0684 0.7153 0.6989; 0.0222 0.9815 0.6853; 0.4771 0.4815 0.6853; 0.9751 0.4832 0.6708; 0.5243 0.9832 0.6708; 0.9317 0.2354 0.6647; 0.5677 0.7354 0.6647; 0.3777 0.2873 0.6104; 0.1216 0.7873 0.6104; 0.0046 0.0253 0.5893; 0.4947 0.5252 0.5893; 0.9949 0.5216 0.5890; 0.5044 0.0216 0.5890; 0.6249 0.7866 0.5690; 0.8744 0.2866 0.5690; 0.3752 0.2118 0.5215; 0.1241 0.7118 0.5215; 0.9975 0.9773 0.5032; 0.5017 0.4773 0.5032; 0.0017 0.4773 0.4968; 0.4975 0.9773 0.4968; 0.8753 0.2117 0.4785; 0.6240 0.7117 0.4785; 0.3745 0.2864 0.4311; 0.1247 0.7864 0.4310; 0.0044 0.0214 0.4111; 0.4948 0.5214 0.4110; 0.9946 0.5249 0.4107; 0.5045 0.0249 0.4107; 0.8775 0.2870 0.3896; 0.6216 0.7870 0.3896; 0.4314 0.2348 0.3353; 0.0676 0.7349 0.3353; 0.0238 0.9826 0.3293; 0.4752 0.4826 0.3292; 0.9771 0.4808 0.3148; 0.5220 0.9809 0.3148; 0.5681 0.7146 0.3011; 0.9309 0.2146 0.3010; 0.4737 0.2140 0.2434; 0.0252 0.7140 0.2434; 0.0152 0.9856 0.2409; 0.4837 0.4856 0.2409", "Hf": "0.7379 0.1016 0.7221; 0.7615 0.6016 0.7221; 0.1433 0.3503 0.7185; 0.3560 0.8503 0.7185; 0.2545 0.1136 0.6423; 0.2448 0.6136 0.6423; 0.7309 0.3838 0.6268; 0.7684 0.8838 0.6268; 0.2423 0.3848 0.5512; 0.2570 0.8848 0.5511; 0.7443 0.1158 0.5385; 0.7550 0.6158 0.5385; 0.2550 0.6156 0.4616; 0.2443 0.1157 0.4616; 0.7423 0.3847 0.4489; 0.7569 0.8847 0.4489; 0.2308 0.3834 0.3732; 0.2684 0.8834 0.3732; 0.7447 0.6132 0.3577; 0.7544 0.1132 0.3577; 0.6431 0.3495 0.2815; 0.8559 0.8495 0.2815; 0.2613 0.6008 0.2779; 0.2377 0.1008 0.2779"}}, "notes_on_the_results": {"doubts": ["It isn't the lowest form, as even at the crystal's own lattice a film that we count as having left this phase lies 0.03 J/m² lower in r²SCAN+rVV10."]}, "run_times": ["a crystal's r²SCAN+rVV10 relaxation in VASP, with steps from PET-MAD, 2 runs (12 to 24 atoms): 473 to 482 s each on 16 vCPUs (AMD EPYC).", "a search of the faces with the learned potential PET-MAD, 6 runs (72 atoms): 266 to 1,153 s each on 16 vCPUs (AMD EPYC, Intel Xeon).", "a film's r²SCAN+rVV10 relaxation in VASP, with steps from PET-MAD, 5 runs (72 atoms): 601 to 1,396 s each on 16 vCPUs (AMD EPYC).", "relaxations with the learned potential PET-MAD, 3 runs (72 atoms): 45 to 70 s each on 8 vCPUs (AMD EPYC, Intel Xeon).", "a film's single points in VASP, in r²SCAN+rVV10, r²SCAN, PBEsol and the LDA, with Bader's charges by critic2 (72 atoms): 1,737 s on 16 vCPUs (Intel Xeon).", "a film's one-shot HSE06 single point in VASP, after one in r²SCAN+rVV10 (72 atoms): 1,279 s on 32 vCPUs (Intel Xeon).", "a crystal's single points in VASP, in r²SCAN+rVV10, r²SCAN, PBEsol and the LDA, with Bader's charges by critic2 (24 atoms): 332 s on 8 vCPUs (AMD EPYC).", "a crystal's one-shot HSE06 single point in VASP, after one in r²SCAN+rVV10, 2 runs (24 atoms): 238 to 367 s each on 16 vCPUs (AMD EPYC).", "a crystal's single points in VASP, in r²SCAN+rVV10, r²SCAN, PBEsol and the LDA, with Bader's charges by critic2, 2 runs (12 to 24 atoms): 176 to 325 s each on 16 vCPUs (AMD EPYC).", "a crystal's one-shot HSE06 single point in VASP, after one in r²SCAN+rVV10 (12 atoms): 135 s on 8 vCPUs (AMD EPYC)."]}